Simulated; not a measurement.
{"formula": "Sr6Mn5O15", "space_group": "R32", "property": "Bader charges", "method": {"name": "r²SCAN+U (U = 1.7 eV on Mn), with Bader's analysis of the density", "program": "our DFT code", "known_error": "In our tests on over 100 crystals, our DFT code's and VASP's mean charges of an element differed by 0.01 e in the median, and by about 0.3 e at most, in perchlorates, where our DFT code's match a calculation with all the electrons."}, "notes": ["Sites are numbered by element in the order of the structure's list, and are given only where an element's atoms differ by 0.05 e or more.", "A Bader charge is not an oxidation state: in a salt it's usually smaller, and in an alloy it also counts how the atoms share the space.", "Our own script averages the atoms' charges, and gives any maximum of the density on a bond between two like atoms of a non-metal or metalloid to those atoms.", "The remaining notes are on the crystal's structure and ground state.", "In our tests on oxides, the gap in r²SCAN with a U missed measured ones by 0.5 eV on average, and was about as often too wide as too narrow.", "r²SCAN+U can choose the wrong magnetic order, or give one to a crystal that really has none."], "structure": {"cell": {"a": 9.561, "c": 12.683}, "sites": [["Sr", "9d", 0.3546, 0, 0], ["Sr", "9e", 0.6679, 0, 0.5], ["Mn", "3a", 0, 0, 0], ["Mn", "6c", 0, 0, 0.2057], ["Mn", "6c", 0, 0, 0.4037], ["O", "9e", 0.1523, 0, 0.5], ["O", "18f", 0.0116, 0.1635, 0.1246], ["O", "18f", 0.0095, 0.8484, 0.6868]], "relaxed_in": "r²SCAN+U (U = 1.7 eV on Mn)", "starting_structure": "a guess, made by putting other elements into another crystal's structure, and relaxing or resizing it with learned potentials"}, "values": {"mean_charges_e": {"Sr": 1.64, "Mn": 1.82, "O": -1.26}, "charges_of_unlike_sites_e": {"Mn1": 1.45, "Mn2": 1.9, "Mn3": 1.92, "O1": -1.21, "O2": -1.28, "O3": -1.27}, "mean_basin_volumes_Å3": {"Sr": 16.3, "Mn": 7.5, "O": 13.3}}, "ground_state": {"method": "r²SCAN+U", "program": "our DFT code", "energy_above_hull_meV_per_atom": 17, "magnetic_order": "antiferromagnetic"}, "run_times": {"this_property": ["Our DFT code, r²SCAN+U single point with Bader charges (52 atoms, 4×4×4 k-mesh, spin-polarised): 1.7 min on 16 vCPUs (AMD EPYC)."]}}